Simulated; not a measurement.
{"formula": "ErNiAl", "space_group": "P-62m", "property": "optical response and colour of a metal", "method": {"name": "r²SCAN", "program": "our DFT code", "known_error": "In our tests on 21 metals, its reflectance near 633 nm missed the measured one by 4 percentage points in the median, but by 19 to 28 in copper, TiN and AuAl₂, and in an earlier test by 38 in VN."}, "notes": ["The spectrum is that of independent particles, without local fields or spin–orbit coupling. The free electrons' damping isn't calculated, but taken as 0.1 eV. The transitions between bands are smeared by 0.1 eV, and their lifetimes, which would smooth peaks and dips, are left out.", "A reflectance is a flat surface's at normal incidence, and the colour is that of its mirror reflection in daylight. They and ε are means over polarisations. The film is free-standing and has that mean ε, and the sunlight is AM1.5G. The sphere is far smaller than the wavelength, and a value for a range is a mean over photon energy. The dip is the lowest clear local minimum from 390 to 750 nm, and its place is only rough.", "The 4f electrons of Er are held in the core, so every transition from or to them is missing.", "The lowest plasmon is taken as the first energy at which ε₁ rises through zero with an ε₂ under 2, or under 5 if that zero is sharp. The strongest peak of energy loss can lie far higher. Over 8 eV ε₁ often grazes zero, so the plasmon can be many eV wide, and another zero could have counted. Its energy hasn't been tested against measurement.", "The remaining notes are on the crystal's structure and ground state.", "A real form can lie above another if it is made at high pressure or temperature. DFT can also misrank two forms, as r²SCAN puts rutile above anatase, and hcp Co above bcc.", "Er is calculated as trivalent, with its 4f electrons held in the core, so their moment and levels are left out. Its PAW file is pslibrary's, regenerated with an added f projector that was set by agreement with VASP."], "caution": "The crystal's structure or ground state is in some doubt; see the notes after the results.", "structure": {"cell": {"a": 6.933, "c": 3.774}, "sites": [["Er", "3f", 0.4176, 0, 0], ["Ni", "1a", 0, 0, 0], ["Ni", "2d", "1/3", "2/3", 0.5], ["Al", "3g", 0.7636, 0, 0.5]], "relaxed_in": "r²SCAN", "starting_structure": "a calculated one from the Materials Project"}, "values": {"unscreened_plasma_energy_of_free_electrons_eV": 4.17, "least_unscreened_plasma_energy_over_polarisations_eV": 3.4, "polarisation_of_plasmon_and_onset": "along c", "lowest_plasmon_eV": 15.43, "interband_onset_eV": null, "reflectance_percent": {"450 nm": 53, "550 nm": 55, "633 nm": 50, "650 nm": 49}, "permittivity_at_633_nm": {"ε1": 4.5, "ε2": 19}, "dip_in_reflectance": {"wavelength_nm": 690, "reflectance_percent": 48}, "interband_ε2": {"0.5 eV": 49, "0.75 eV": 40, "1 eV": 30, "1.25 eV": 25, "1.5 eV": 15, "2 eV": 20, "3 eV": 13, "5 eV": 7.0}, "colour_CIELAB": {"L*": 79, "a*": -4, "b*": 0, "C*": 4}, "sunlight_absorbed_by_an_opaque_piece_percent": 41, "daylight_through_a_10_nm_film_percent": 21, "width_of_hyperbolic_range_eV": 0.0, "absorption_of_a_small_sphere_in_water_um2_per_um3": {"400 to 700 nm": 15, "700 to 1350 nm": 7.0}, "mean_interband_ε2_from_800_to_2500_nm": 31}, "ground_state": {"method": "r²SCAN", "program": "our DFT code", "energy_above_hull_meV_per_atom": 8, "magnetic_order_without_4f_moments": "none"}, "notes_on_the_results": {"notes": ["The free electrons' plasma energy is 4.17 eV (3.4 across c and 5.4 along c). The plasmon is given for light polarised along c, where the crystal conducts best. That polarisation's ε₁ first rises through zero at 1.44 eV, but with an ε₂ of 12 that is too damped to count as a plasmon. The lowest zero that is sharp, or has little loss, is the plasmon at 15.43 eV.", "Up to 8 eV, the mean ε₂ of the transitions between bands has a local peak of 21 at 2.2 eV. For light polarised along c, the ε₂ of the transitions between bands is already over 1 at 0.3 eV, the lowest energy that is looked at, so no onset is given. A clear window, in which it stays under 1 just above the plasmon, is looked for only where the plasmon lies under 5 eV.", "At 633 nm, depending on the polarisation, it reflects 48% across c and 53% along c, a contrast of 5 points.", "The absorption of a small sphere of it in water has no strong, clear peak between 0.5 and 5 eV, but rises to 74 μm² per μm³ by 5 eV. The sphere's plasmon needs ε₁ near −3.5 and a small ε₂.", "From 1.44 eV to 1.74 eV, ε₁ is negative for one polarisation and positive for another, and that is the widest of several such stretches. But to count as hyperbolic it has to be larger in size than ε₂ in both, and no such range is 0.05 eV wide. Within that stretch it comes nearest at 1.60 eV, where ε is −4.7 + 15i across c and 4.6 + 15i along c.", "The remaining notes are on the crystal's structure and ground state.", "The crystal lies 8 meV per atom above another structure of this formula, one built by analogy with a form of ErNiGa, in space group Pnma."]}, "run_times": {"this_property": ["Our DFT code, r²SCAN single point with independent-particle optics (9 atoms, 588 k-points, 77 empty bands): 24 min on 4 vCPUs (AMD EPYC)."]}}